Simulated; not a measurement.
{"formula": "In3Sb2", "space_group": "P-3m1", "property": "plasma frequency and Fermi velocity", "method": {"name": "r²SCAN+rVV10", "program": "The DFT code and BoltzTraP2 26.3.1", "known_error": "In our tests on 28 metals, its plasma frequencies missed the measured ones by 13% in the median and were mostly too high, most of all in the magnets Fe and FeSn, at 1.7 and 2.6 times the measured."}, "notes": ["BoltzTraP2 interpolated the bands from 423 irreducible k-points. The sums over the Fermi surface are at 300 K, without spin–orbit coupling. The plasma frequency is Drude's, unscreened. All electrons are taken to have one mean free path λ, which isn't calculated. Correlations that make electrons heavier are left out."], "structure": {"cell": {"a": 4.905, "c": 7.28}, "sites": [["In", "1a", 0, 0, 0], ["In", "2d", "1/3", "2/3", 0.3551], ["Sb", "2d", "1/3", "2/3", 0.772]], "relaxed_in": "r²SCAN+rVV10", "starting_structure": "a calculated one from the Alexandria database"}, "values": {"plasma_frequency_eV": 4.39, "rms_fermi_velocity_1e5_m_per_s": 8.15, "resistivity_times_mean_free_path_1e-16_ohm_m2": 22.0, "lowest_plasma_frequency_eV": 3.55, "highest_plasma_frequency_eV": 4.75, "resistivity_times_mean_free_path_along_best_axis_1e-16_ohm_m2": 19.1, "resistivity_times_mean_free_path_along_worst_axis_1e-16_ohm_m2": 31.5}, "ground_state": {"method": "r²SCAN+rVV10", "program": "dft", "energy_above_hull_meV_per_atom": 131, "magnetic_order": "none"}, "notes_on_the_results": {"notes": ["The plasma frequency is 4.75 eV in the ab plane and 3.55 along c, with a root mean square of 4.39. On their own k-mesh, these sums have 0.34 states per eV and atom at the Fermi level.", "The resistivity times λ is 19.1 × 10⁻¹⁶ Ω m² in the ab plane and 31.5 along c, with a harmonic mean of 22.0."]}, "run_times": {"this_property": ["r²SCAN+rVV10 single point with band energies (5 atoms, 384 k-points, bands at 80 k-points): 11 s on 4 vCPUs (AMD EPYC).", "r²SCAN+rVV10 single point with band energies, 4 runs (5 atoms, 384 k-points): from 6 s (bands at 173 k-points) to 8 s (bands at 320 k-points) on 16 vCPUs, summing to 28 s.", "BoltzTraP2, band interpolation and Boltzmann transport, 3 runs (5 atoms, 3 bands): from 7 s (173 irreducible k-points) to 8 s (423 irreducible k-points) on 4 vCPUs (Intel Xeon), summing to 23 s.", "Together these used 9.7 vCPU-minutes."]}}